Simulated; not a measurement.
{"formula": "Ag2PbRuBr8", "space_group": "P2/m", "property": "Bader charges", "method": {"name": "r²SCAN+rVV10, with Bader's analysis of the density", "program": "our DFT code", "known_error": "In our tests on over 100 crystals, our DFT code's and VASP's mean charges of an element differed by 0.01 e in the median, and by about 0.3 e at most, in perchlorates, where our DFT code's match a calculation with all the electrons."}, "notes": ["Sites are numbered by element in the order of the structure's list, and are given only where an element's atoms differ by 0.05 e or more.", "A Bader charge is not an oxidation state: in a salt it's usually smaller, and in an alloy it also counts how the atoms share the space.", "Our own script averages the atoms' charges, and gives any maximum of the density on a bond between two like atoms of a non-metal or metalloid to those atoms.", "Electrons between the atoms, as in an electride, count as an atom's unless the density has a maximum there.", "The values leave out spin–orbit coupling.", "The remaining notes are on the crystal's structure and ground state.", "Without a U, r²SCAN+rVV10 can turn an insulating oxide or halide with moments into a metal.", "The magnetic orders were compared without spin–orbit coupling, which is strong on Ru, and can change which is lowest.", "r²SCAN+rVV10 can give a metal moments that are too large, or that the real one lacks, and can choose the wrong order."], "structure": {"cell": {"a": 6.341, "b": 8.273, "c": 6.867, "beta": 110.74}, "sites": [["Ag", "2i", 0, 0.2415, 0], ["Pb", "1c", 0, 0, 0.5], ["Ru", "1f", 0, 0.5, 0.5], ["Br", "2m", 0.2762, 0, 0.2243], ["Br", "2n", 0.215, 0.5, 0.2625], ["Br", "4o", 0.2614, 0.2902, 0.7222]], "relaxed_in": "r²SCAN+rVV10", "starting_structure": "a calculated one from the Alexandria database"}, "values": {"mean_charges_e": {"Ag": 0.54, "Pb": 1.21, "Ru": 0.99, "Br": -0.41}, "charges_of_unlike_sites_e": {"Br1": -0.51, "Br2": -0.33, "Br3": -0.4}, "mean_basin_volumes_Å3": {"Ag": 19.7, "Pb": 24.5, "Ru": 14.3, "Br": 32.3}}, "ground_state": {"method": "r²SCAN+rVV10", "program": "our DFT code", "energy_above_hull_meV_per_atom": 18, "magnetic_order": "antiferromagnetic"}, "run_times": {"this_property": ["Our DFT code, r²SCAN+rVV10 single point with Bader charges (24 atoms, 140 k-points, spin-polarised): 3.0 min on 16 vCPUs (Intel Xeon)."]}}